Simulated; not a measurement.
{"formula": "AuZn", "space_group": "Pm-3m", "property": "relaxed structure and formation energy", "method": {"name": "r²SCAN", "program": "dft", "known_error": "On alloys and other crystals with few anions or none in our tests, it missed measured formation enthalpies by 0.05 eV per atom and volumes by 1.5% on average. Its competing phases and elements may have used any of our builds. Put on one zero, their energies agreed within 0.13 meV per atom in nine of ten, but about one magnetic run in fifty ended in another state."}, "notes": ["The values with spin–orbit coupling rest on a further run, with no atom moved. All the others leave it out.", "The hull is built from a list of measured and predicted phases of these elements, in the same method. Most of those were relaxed by a learned potential and then loosely by DFT, which in a few left the potential's cell as it was.", "In our tests the cohesive energies of 22 transition metals missed by 0.4 eV per atom on average, and a compound carries its elements' errors in proportion.", "The states at the Fermi level are averaged over about 0.1 eV.", "The formation energy is relative to fcc Au and hcp Zn.", "A real form can lie above another if it is made at high pressure or temperature. DFT can also misrank two forms, as r²SCAN puts rutile above anatase, and hcp Co above bcc."], "structure": {"cell": {"a": 3.149}, "sites": [["Au", "1a", 0, 0, 0], ["Zn", "1b", 0.5, 0.5, 0.5]], "relaxed_in": "r²SCAN", "before_relaxation": {"source": "a calculated one from the Open Quantum Materials Database", "space_group": "Cmmm", "cell": {"a": 4.208, "b": 4.315, "c": 3.548}, "sites": [["Au", "2a", 0, 0, 0], ["Zn", "2c", 0.5, 0, 0.5]]}}, "values": {"formation_energy_eV_per_atom": -0.221, "energy_above_hull_meV_per_atom": 11, "cohesive_energy_eV_per_atom": 2.67, "band_gap_eV": 0.0, "states_at_fermi_level_per_eV_per_atom": 0.23, "unenhanced_sommerfeld_coefficient_mJ_per_K2_per_mol_of_atoms": 0.54, "density_g_per_cm3": 13.96, "volume_Å3_per_atom": 15.61, "magnetic_order": "none", "formation_energy_with_spin_orbit_eV_per_atom": -0.227, "band_gap_with_spin_orbit_eV": 0.0, "states_at_fermi_level_with_spin_orbit_per_eV_per_atom": 0.23, "dimensions_of_bonding": 3, "is_polar": false, "nearest_neighbours_Å": {"Au–Zn": 2.73}, "neighbours": {"Au": "8 Zn at 2.73 Å and 6 Au at 3.15 Å", "Zn": "8 Au at 2.73 Å and 6 Zn at 3.15 Å"}, "lowest_mixture_of_other_formulas": [{"formula": "Au6Zn5", "space_group": "P6_3/mcm", "share_of_atoms": 0.688, "formation_energy_eV_per_atom": -0.199, "structure_is_by_analogy": true}, {"formula": "Au2Zn3", "space_group": "Cmcm", "share_of_atoms": 0.312, "formation_energy_eV_per_atom": -0.211, "structure_is_from": "Alexandria"}], "energy_above_that_mixture_meV_per_atom": -18}, "measured": ["Measured at an unlisted temperature: a = 3.147 Å (Matsuo et al., Transactions of the Japan Institute of Metals, 1981; COD 1510322). The relaxed volume is 0.2% larger.", "The measured bulk modulus is 138.4 GPa (quoted by Alsalmi et al., Physical Review Materials, 2018).", "The measured melting point is 1031 K, at 48.5 at.% Zn (assessed by the Alloy Phase Diagram Program).", "The measured elastic constants are C₁₁ = 147.4 GPa and C₁₂ = 133.9 GPa (quoted by Alsalmi et al., Physical Review Materials, 2018).", "The measured elastic constant C₄₄ is 66.6 GPa, extrapolated linearly from the cubic phase above its transition, for 0 K, by resonant ultrasound spectroscopy, on a single crystal (Darling et al., arXiv:cond-mat/0108168, 2001).", "Measured: band gap 0 eV (CsCl type, a metal, no gap).", "Measured: formation enthalpy -46.1 kJ/mol (298 K).", "Measured: formation enthalpy -46.1 kJ/mol, or -0.239 eV/atom (298 K).", "Measured: volume 15.48 Å³/atom (diffraction).", "Measured: volume 15.58 Å³/atom (diffraction).", "Measured: volume 16.23 Å³/atom (diffraction)."], "notes_on_the_results": {"notes": ["DFT reaches this structure both by itself and after a learned potential has taken the relaxation's first steps. No distortion of lower symmetry was looked for, except any that an order of spins or orbitals brings, so the crystal may be unstable against one.", "The crystal's relaxation began in space group Cmmm with 2 atoms in the primitive cell, and ended within 0.03 Å of the higher symmetry of space group Pm-3m.", "The crystal lies 11 meV per atom above another structure of this formula, one built by analogy with a form of AuBe, in space group P2_13. That structure has a formation energy of −0.232 eV per atom and 15.9 Å³ per atom, and is listed with 8 atoms in its primitive cell. On its own mesh of k-points, that structure's gap is zero in r²SCAN.", "The relaxed crystal is itself among the listed phases, one from the Materials Project, and the Materials Project or the COD lists a sample in its space group.", "No lower state came from starting with parallel spins."]}, "run_times": {"relaxation_and_ground_state": ["The learned potential PET-MAD, first guess at the structure, which DFT may not use (2 atoms): 18 s on 4 vCPUs (AMD EPYC).", "r²SCAN single point, 5 runs (2 atoms): from 6 s (288 k-points, spin-polarised) to 9 s (1,694 k-points, spin-polarised, light settings) on 4 vCPUs (Intel Xeon), summing to 36 s.", "r²SCAN relaxation, 4 runs (2 atoms): from 13 s (1,008 k-points, 8 steps) to 43 s (2,816 k-points, 15 steps) on 4 vCPUs (Intel Xeon), summing to 1.7 min.", "r²SCAN single point with band energies (2 atoms, 1,372 k-points, bands at 558 k-points): 10 s on 4 vCPUs (Intel Xeon).", "r²SCAN single point with density of states (2 atoms, 4,394 k-points): 15 s on 4 vCPUs (Intel Xeon).", "r²SCAN+SOC single point with density of states (2 atoms, 4,394 k-points): 13 s on 16 vCPUs (Intel Xeon).", "Together these used 16 vCPU-minutes."]}}